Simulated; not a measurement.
{"subject": "Segregation of As in place of Si to the coincidence interface of Si-terminated NiSi2(111) with N-terminated TiN(111)", "series": ["Guests in place of Si at the coincidence interface of Si-terminated NiSi2(111) with N-terminated TiN(111), in which the guest changes", "As in place of Si at the interfaces of NiSi2 (fluorite), in which the other material or the faces that meet changes"], "method": "Plane-wave PAW r²SCAN, at a cutoff of 510 eV, with no spin–orbit coupling, zero-point energy or entropy. The periodic cell has 192 sites and one guest for every 0.88 nm² of the interface, 10.1 Å from its images. Its size is fixed, and its second interface, whose atoms are held, is 16.2 Å away across the NiSi2. The learned potential PET-MAD proposed forms at the interface from 88 starts. r²SCAN relaxed 8 of those forms, mostly the likeliest to be lowest. The perfect crystal, in a cell of 96 sites, was searched likewise. Throughout, the perfect crystal included, the guest replaces one Si atom. It may prefer another sort of site, which isn't compared here. A guest beside a vacancy wasn't tried, and a large one may lie lower there. Nor was it tried on the sites of the TiN or inside that, where it may lie lower. Relaxations ran to 0.015 eV/Å, looser than the program's default, on 4 k-points with a Gaussian smearing of 0.25 eV. Each energy is a single point on 27 k-points, at a smearing of 0.15 eV, with a search for lower electronic states, extrapolated to no smearing. In those the program solves a few k-points and interpolates to the rest, which isn't its default, and the search's trials take a coarser mesh. The other cells' meshes are about as dense. The other methods are such single points on r²SCAN's lowest structures, scaled to their own volume of NiSi2: PBEsol (480 eV, lengths × 1.0007) and RPBE (480 eV, lengths × 1.0174). Neighbours are an element's atoms up to 1.25 times as far as its nearest. A segregation energy is a form's energy less that of the guest's lowest form in the perfect crystal, so a negative one means that the interface binds it. Whether the guest would dissolve or precipitate isn't tested.", "known_errors": "In our tests on 6 cases at interfaces, twice the area moved the lowest segregation energy by 0.04 eV on average (8% of the mean size, and at most 0.11 eV), and the change in the work of separation by 0.07 eV on average (8% of the mean size, and at most 0.18 eV). Harder searches on other potentials found a form over 0.05 eV lower, in the bulk or at the interface, in none of 20 random cases, and on the faces in 4 of 20. None of those tests had a compound wire or SiO2. ", "lab_check": "Too few measurements could be compared to pass or fail our segregation energies at interfaces. Against the only one, a loosely measured enthalpy at Al's interface with Al₂O₃, r²SCAN bound the guest too weakly, by 57% of the measured size.", "clean_interface": {"method": "r²SCAN", "surface_cells_of_wire_and_partner": [7, 12], "angle_between_their_shortest_lattice_vectors_deg": 10.9, "wire_strain_percent": 0, "partner_principal_strains_percent": [-2.8, -2.8], "wire_thickness_A": 16.2, "partner_thickness_A": 8.8, "wire_atoms_in_a_full_layer": 21, "wire_atoms_added_at_the_interface": 3, "wires_outer_layers": [{"atoms": 24, "spacing_from_the_partners_first_layer_A": 2.59}], "pairs_across_the_interface": {"Ni-N": {"shortest_A": 3.07}, "Ni-Ti": {"shortest_A": 3.98}, "Si-N": {"shortest_A": 1.75, "within_2.18_A": {"pairs_per_nm2": 18.2, "mean_A": 1.8}}, "Si-Ti": {"shortest_A": 2.71, "within_3.25_A": {"pairs_per_nm2": 17.1, "mean_A": 2.85}}}, "a_layer_of_the_wire": "It has 3 planes, over which its values are means. The outermost plane is 1.34 Å from the partner's first layer.", "work_of_separation_J_m2": 2.69, "parted_face": "The faces keep the interface's own arrangement or number of atoms, so they aren't both perfect.", "work_of_adhesion_against_a_perfect_face_J_m2": 2.26, "work_of_parting_one_layer_within_the_wire_J_m2": 2.46, "doubts": ["Some of these results are doubtful; see the notes after them."], "found_by": "learned potentials' searches over translations and the number of the wire's formula units, with the lowest forms relaxed in r²SCAN. The orientation and termination were chosen, and the interface was kept sharp.", "antisites": "The clean interface already has Si on a site of the crystal's Ni (1.7 Å from the plane) and Ni on a site of the crystal's Si (4.1 Å from the plane). Sites here are named by their atoms in the clean cell. So a guest or vacancy in such an atom's place is really on the other sublattice, and its binding includes that antisite's removal, while the other element in its place restores the crystal's order.", "notes_on_the_results": {"doubts": ["At this strain the bare N-terminated face is metastable. "]}}, "in_the_perfect_crystal": [{"form": "in place of Si", "r²SCAN": {"site_without_the_guest": {"neighbours": "4 Ni at a mean 2.33 Å and 6 Si at a mean 2.69 Å", "Voronoi_volume_A3": 14.0}, "guest_to_neighbours_A": {"Ni": [2.41, 2.41, 2.41, 2.41], "Si": [2.75, 2.75, 2.75, 2.75, 2.75, 2.75]}, "guest_Voronoi_volume_A3": 15.2, "largest_move_of_the_host_A": 0.08, "guest_Bader_charge_e": -0.15}}], "at_the_interface": [{"form": "in place of Si, 3.1 Å from the plane", "such_places_per_nm2": 1.14, "r²SCAN": {"site_without_the_guest": {"neighbours": "5 Ni at a mean 2.32 Å and 3 Si at a mean 2.64 Å", "Voronoi_volume_A3": 13.7}, "guest_to_neighbours_A": {"Ni": [2.29, 2.3, 2.35, 2.36, 2.43], "Si": [2.68, 2.7, 2.79, 3.26, 3.29]}, "guest_Voronoi_volume_A3": 14.4, "largest_move_of_the_host_A": 0.12, "guest_Bader_charge_e": -0.22, "segregation_energy_eV": -0.55}}, {"form": "in place of Si, 1.7 Å from the plane", "such_places_per_nm2": 1.14, "r²SCAN": {"site_without_the_guest": {"neighbours": "2 Ni at a mean 2.33 Å, 6 Si at a mean 2.56 Å and 1 N at a mean 2.60 Å", "Voronoi_volume_A3": 13.5}, "guest_to_neighbours_A": {"Ni": [2.31, 2.49], "Si": [2.4, 2.45, 2.52, 2.78, 2.84, 2.84], "N": [2.66]}, "guest_Voronoi_volume_A3": 14.6, "largest_move_of_the_host_A": 0.12, "guest_Bader_charge_e": -0.5, "segregation_energy_eV": -0.48}}, {"form": "in place of Si, 3.2 Å from the plane", "such_places_per_nm2": 1.14, "r²SCAN": {"site_without_the_guest": {"neighbours": "4 Ni at a mean 2.37 Å and 5 Si at a mean 2.61 Å", "Voronoi_volume_A3": 13.9}, "guest_to_neighbours_A": {"Ni": [2.34, 2.4, 2.43, 2.54], "Si": [2.63, 2.68, 2.75, 2.82, 2.91]}, "guest_Voronoi_volume_A3": 15.6, "largest_move_of_the_host_A": 0.61, "guest_Bader_charge_e": -0.18, "segregation_energy_eV": -0.47}}, {"form": "in place of Si, 3.0 Å from the plane (the roomiest site)", "such_places_per_nm2": 1.14, "r²SCAN": {"site_without_the_guest": {"neighbours": "4 Ni at a mean 2.36 Å and 5 Si at a mean 2.73 Å", "Voronoi_volume_A3": 15.3}, "guest_to_neighbours_A": {"Ni": [2.33, 2.37, 2.45, 2.46], "Si": [2.65, 2.71, 2.84, 2.93, 2.96]}, "guest_Voronoi_volume_A3": 16.3, "largest_move_of_the_host_A": 0.1, "guest_Bader_charge_e": -0.15, "segregation_energy_eV": -0.45}}, {"form": "in place of Si, 1.2 Å from the plane", "such_places_per_nm2": 1.14, "r²SCAN": {"site_without_the_guest": {"neighbours": "1 N at a mean 1.80 Å and 3 Ni at a mean 2.41 Å", "Voronoi_volume_A3": 14.2}, "guest_to_neighbours_A": {"N": [2.0], "Ni": [2.33, 2.37, 2.53], "Si": [2.7, 2.91, 3.01, 3.1]}, "guest_Voronoi_volume_A3": 15.2, "largest_move_of_the_host_A": 0.14, "guest_Bader_charge_e": 0.27, "segregation_energy_eV": -0.42}}, {"form": "in place of Si, 2.0 Å from the plane", "such_places_per_nm2": 1.14, "r²SCAN": {"site_without_the_guest": {"neighbours": "3 Ni at a mean 2.24 Å and 5 Si at a mean 2.55 Å", "Voronoi_volume_A3": 13.6}, "guest_to_neighbours_A": {"Ni": [2.24, 2.3, 2.38], "Si": [2.38, 2.54, 2.65, 2.69, 2.73], "N": [2.93, 3.1, 3.21]}, "guest_Voronoi_volume_A3": 14.3, "largest_move_of_the_host_A": 0.1, "guest_Bader_charge_e": -0.39, "segregation_energy_eV": -0.39}}, {"form": "in place of Si, on the plane (the tightest site)", "such_places_per_nm2": 1.14, "r²SCAN": {"site_without_the_guest": {"neighbours": "3 N at a mean 1.80 Å, 1 Ni at a mean 2.29 Å and 3 Si at a mean 2.73 Å", "Voronoi_volume_A3": 9.8}, "guest_to_neighbours_A": {"N": [1.84, 1.9, 2.12], "Ni": [2.26], "Si": [2.3, 2.87]}, "guest_Voronoi_volume_A3": 11.0, "largest_move_of_the_host_A": 0.16, "guest_Bader_charge_e": 0.96, "segregation_energy_eV": 2.2}}], "lowest_form": {"segregation_energy_eV": {"r²SCAN": -0.55, "PBEsol": -0.43, "RPBE": -0.38}, "agreement": "The methods agree on the sign. In r²SCAN, PBEsol and RPBE the interface binds the guest. They span 0.17 eV, or 31% of the largest."}, "cohesion": {"method": "The cell is parted between its two materials by 13 Å of vacuum, with a dipole correction, and relaxed. The change in the work of separation is the guest's energy on the faces less that in its lowest form at the interface (Rice and Wang's measure), so a positive one strengthens it and a negative one embrittles it. This is ideal brittle parting, with no plasticity, and it matters only as far as the guest gathers there. r²SCAN relaxed 8 of the potential's forms on the faces. The two materials stay joined at the cell's second interface.", "lab_check": "This sort missed its lab check, of the sign of a guest's effect on adhesion. With the guest in the lowest form that counted on either face, r²SCAN (in some cases r²SCAN+rVV10) had the right sign in 12 of 13 cases where it lowers a measured adhesion, and in 6 of 11 where it raises one (3 of 11 before we found values on oxides' faces unsound, and stopped counting them). With the guest kept on the wire's face those were 9 of 13 and 9 of 11. Most of the measurements are loose, and a bare face can be far more reactive than a real one.", "doubts": ["Some of these results are doubtful; see the notes after them."], "with_the_guest_on_the_face_of_the_wire": {"form": "in place of Si, in the outermost plane of the face of NiSi2", "r²SCAN": {"site_without_the_guest": {"neighbours": "2 Ni at a mean 2.32 Å and 1 Si at a mean 2.56 Å"}, "guest_off_that_site_A": 1.01, "guest_to_neighbours_A": {"Ni": [2.33, 2.58], "Si": [2.52, 2.59]}, "largest_move_of_the_host_A": 0.46, "guest_Bader_charge_e": -0.24, "change_in_work_function_eV": -0.05, "segregation_energy_eV": -1.95}, "change_in_work_of_separation_eV_per_guest": {"r²SCAN": -1.41, "PBEsol": -1.23, "RPBE": -1.25}, "at_this_coverage": {"r²SCAN": {"J_m2": -0.26, "percent_of_the_clean_work": -9.6}}, "agreement": "The methods agree on the sign. In r²SCAN, PBEsol and RPBE it lowers the work of this parting, which may not be the easiest. They span 0.18 eV, or 13% of the largest."}, "with_the_guest_on_the_face_of_the_other_material": "No form there counted, so there's no value, though that parting may be the easier one.", "notes_on_the_results": {"doubts": ["The clean NiSi2 parts more easily within itself, so this isn't where the joint would break, and its own atoms may also gain by staying on the other face.", "So its faces are metastable, and the value of a guest that disturbs them is unsure by up to about 1.0 eV."]}}, "structure": {"about": "The lowest form at the interface, relaxed in r²SCAN, in Å, from the guest outwards. The interface is normal to z.", "cell": [[9.52, 3.298, 0.0], [-7.616, 6.596, 0.0], [-0.016, -0.353, 24.929]], "atoms": "As 0.00 0.00 0.00; Ni -0.28 -2.11 0.86; Ni -0.19 2.13 0.83; Ni 0.12 0.05 -2.35; Ni 2.00 -0.92 0.86; Ni -1.86 -1.17 -1.03; Si 0.03 2.23 -1.49; Si 2.02 -1.05 -1.46; Si -2.17 -1.01 1.42; Si -2.19 1.39 1.97; Si 1.62 0.11 2.86; Si 1.77 -3.14 0.17; Si 1.83 3.12 0.13; Si -0.30 -2.06 2.97; Si -0.05 -2.16 -2.94; Si -1.84 1.03 -2.99; Si -3.73 0.04 -0.09; Si 2.00 1.07 -3.06; Si -1.95 3.30 0.12; Si -1.93 -3.38 0.02; Si 3.90 0.00 0.13; N 0.46 1.13 3.78; N 1.19 -1.43 3.80; N -1.48 -1.10 3.88; Ni 1.90 -3.25 -2.23; Ni -1.86 3.26 -2.29; Ni 1.96 3.24 -2.30; Ni -3.80 0.04 -2.35; Ni -1.86 -3.41 -2.32; Ni 3.91 2.17 0.77; Ni 3.91 -0.01 -2.32; Ni -3.88 2.32 0.70; Si 0.06 -0.03 -4.59; Si -0.21 4.19 1.88; Si -3.79 2.23 -1.54; Ni -0.09 -4.60 0.82; Si 3.87 2.16 -1.51; Si 0.03 -4.47 -1.47; N -2.49 1.70 3.68; Si 3.86 -2.11 1.84; N 3.07 0.80 3.71; Ti -0.03 -0.36 5.08; Si -3.67 -2.17 -2.95; Si 3.59 2.38 2.92; N -0.47 -3.65 3.79; Si 0.05 4.34 -3.04; Si 3.85 -2.21 -3.01; Ti -0.89 2.32 4.76; N -0.51 4.03 3.65; N 2.36 3.49 3.74; Ti -2.87 0.07 4.85; Ti 1.88 1.83 5.09; Ni -1.84 1.07 -5.39; Ni 0.03 -2.22 -5.38; N 4.05 -2.08 3.63; Ni 1.97 1.05 -5.40; Si -5.64 1.08 1.13; Ti 2.92 -1.01 4.99; Si -1.85 3.24 -4.58; Ni 5.75 -1.17 0.77; Si -3.74 -0.03 -4.60; Si 1.91 -3.30 -4.54; Si 1.95 3.25 -4.59; Si -1.85 -3.33 -4.58; Ti -1.99 -2.66 5.01; N -4.56 -0.47 3.90; Si 3.89 -0.03 -4.59; Si 5.75 -1.14 -1.48; Ti 1.02 -3.12 5.17; Si 5.77 0.64 2.07; N -1.28 0.71 6.17; N 1.62 0.13 6.24; Si 0.07 2.16 -6.14; Si -1.86 -1.13 -6.14; Si -5.70 1.12 -2.98; Si 1.96 -1.15 -6.13; N -0.33 -2.07 6.27; Ti -3.81 2.85 4.77; Ti 0.90 4.54 5.02; N 0.61 2.91 6.21; Ni -3.75 -2.23 -5.37; Ni 0.05 4.36 -5.38; Ni 3.86 -2.25 -5.35; Ti 4.76 1.17 5.04; N 5.98 0.19 3.77; N -5.52 2.32 3.90; N -3.19 -1.53 6.22; N 2.62 -2.63 6.22; N -2.20 3.42 6.09; Si -3.78 2.15 -6.10; N -4.07 1.23 6.20; Si 0.06 -4.43 -6.11; Si 3.87 2.19 -6.10; Ti 0.32 1.27 7.44; N 3.49 2.32 6.29; Ti 5.71 -1.57 4.81; N 4.45 -0.46 6.21; Ti -5.66 0.71 5.15; Ti -1.59 -0.98 7.45; Ti 1.30 -1.51 7.47; Si -6.93 1.81 2.97; Ni -5.67 1.08 -5.29; Si -1.84 1.05 -7.71; Ti -2.53 1.79 7.38; Si 0.04 -2.23 -7.70; Si 1.95 1.04 -7.72; Ti 3.18 0.69 7.49; Ti -0.63 -3.72 7.50; Ti -0.61 3.99 7.45; Si 5.76 -1.14 -6.12; Ti 2.23 3.46 7.51; N 0.00 -0.40 8.62; Ti -4.45 -0.44 7.48; Ni 0.08 2.18 -8.46; Ni -1.89 -1.13 -8.47; Ni 1.97 -1.20 -8.46; Ti 4.13 -2.09 7.46; Si 0.07 4.36 -7.70; Si -3.77 -2.24 -7.70; Si 3.86 -2.27 -7.68; N -0.92 2.38 8.69; N 1.93 1.78 8.69; N -2.85 0.17 8.67; Si 0.05 -0.05 -9.19; N 2.90 -1.02 8.71; N -1.96 -2.60 8.71; N 0.95 -3.17 8.70; Ni -3.78 2.11 -8.41; Ti -5.34 2.33 7.48; Ni 3.84 2.19 -8.41; Ni 0.09 -4.44 -8.41; Si -5.67 1.06 -7.63; N -6.99 1.80 6.29; Ti 6.01 0.11 7.49; N 7.27 -0.98 6.21; Si -1.88 3.20 -9.16; N 0.94 4.55 8.75; N -3.76 2.88 8.72; Si -1.80 -3.34 -9.18; Ti -1.16 0.74 9.84; Si 3.83 0.00 -9.17; Ti 1.58 0.02 9.85; N 4.76 1.21 8.75; Si -3.79 -0.06 -9.31; Si 1.96 3.29 -9.31; Ti -0.40 -1.98 9.87; Si 1.98 -3.38 -9.31; Ni 5.76 -1.15 -8.46; Ti 0.74 2.89 10.00; N -5.70 0.69 8.74; N 5.72 -1.52 8.77; Ti -3.21 -1.42 9.99; Ti 2.50 -2.70 9.99; Ti -2.16 3.40 10.02; Ti 3.50 2.27 9.99; Ti -4.06 1.27 9.97; Ti 4.38 -0.44 10.05; Si 0.00 2.13 -10.85; Si -1.84 -1.20 -10.86; Si 1.97 -1.13 -10.85; N 0.45 1.19 11.02; N -1.60 -0.83 11.02; N 1.18 -1.60 11.03; Ni 0.04 -0.06 -11.40; N -2.40 1.70 11.16; Si -3.78 2.05 -10.78; N 3.04 0.62 11.19; Si 3.79 2.19 -10.78; N -0.61 -3.55 11.19; N -0.53 3.99 11.09; Ni -1.95 3.21 -11.36; N 2.35 3.45 11.25; Ni 3.87 0.03 -11.38; N 4.10 -2.15 11.09; Ni -1.79 -3.42 -11.38; N -4.50 -0.32 11.24; Ni 1.93 3.31 -11.62; Ni -3.83 -0.10 -11.62; Ni 2.01 -3.40 -11.62; Si 5.76 -1.16 -10.80; Ti -7.03 1.82 9.98; Si 1.66 0.85 12.33; Ti 7.32 -0.88 10.05; Si -1.90 0.40 12.33; Si 0.29 -2.48 12.34; N 5.99 0.22 11.09; N -5.42 2.23 11.24; Si -0.12 4.31 -12.16; Si -3.68 -2.38 -12.16; Si 3.91 -2.13 -12.16; Si -7.49 2.16 -10.77; Si -5.69 0.69 12.13"}, "run_times": ["relaxations with the learned potential PET-MAD, which propose the guest's sites, 3 runs (96 to 192 atoms): 118 to 808 s each on 16 vCPUs (AMD EPYC, Intel Xeon).", "r²SCAN relaxation, 13 runs (96 to 192 atoms): 94 to 801 s each on 8 vCPUs (AMD EPYC, AMD EPYC 9755, Intel Xeon).", "r²SCAN single point, with a search for lower electronic states, in the DFT code, 2 runs (96 atoms): 442 to 473 s each on 8 vCPUs (AMD EPYC).", "PBEsol stresses of the perfect crystal, for its lattice, in the DFT code (3 atoms): 6 s on 16 vCPUs (AMD EPYC).", "PBEsol single point, with a search for lower electronic states, in the DFT code, 2 runs (96 atoms): 231 to 488 s each on 8 vCPUs (AMD EPYC, Intel Xeon).", "RPBE stresses of the perfect crystal, for its lattice, in the DFT code (3 atoms): 6 s on 16 vCPUs (AMD EPYC).", "RPBE single point, with a search for lower electronic states, in the DFT code, 2 runs (96 atoms): 277 to 326 s each on 8 vCPUs (AMD EPYC, AMD EPYC 9755).", "r²SCAN single point, with a search for lower electronic states, in the DFT code, 2 runs (192 atoms): 48 to 75 s each on one H100.", "r²SCAN single point, with a search for lower electronic states, in the DFT code, 10 runs (192 atoms): 705 to 1,905 s each on 16 vCPUs (AMD EPYC, AMD EPYC 9755, Intel Xeon).", "PBEsol single point, with a search for lower electronic states, in the DFT code (192 atoms): 729 s on 16 vCPUs (Intel Xeon 6975P-C).", "PBEsol single point, with a search for lower electronic states, in the DFT code, 4 runs (192 atoms): 30 to 42 s each on one H100.", "RPBE single point, with a search for lower electronic states, in the DFT code (192 atoms): 767 s on 16 vCPUs (Intel Xeon 6975P-C).", "RPBE single point, with a search for lower electronic states, in the DFT code, 4 runs (192 atoms): 27 to 49 s each on one H100.", "r²SCAN relaxation (192 atoms): 36 s on one H100.", "r²SCAN relaxation, 15 runs (192 atoms): 277 to 2,210 s each on 16 vCPUs (AMD EPYC, Intel Xeon)."]}